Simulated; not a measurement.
{"formula": "Ca12Cu5In", "space_group": "Immm", "property": "plasma frequency and Fermi velocity", "method": {"name": "r²SCAN", "program": "The DFT code and BoltzTraP2 26.3.1", "known_error": "In our tests on 28 metals, its plasma frequencies missed the measured ones by 13% in the median and were mostly too high, most of all in the magnets Fe and FeSn, at 1.7 and 2.6 times the measured."}, "notes": ["BoltzTraP2 interpolated the bands from 3736 irreducible k-points. The sums over the Fermi surface are at 300 K, without spin–orbit coupling. The plasma frequency is Drude's, unscreened. All electrons are taken to have one mean free path λ, which isn't calculated. Correlations that make electrons heavier are left out."], "structure": {"cell": {"a": 9.808, "b": 10.03, "c": 10.717}, "sites": [["Ca", "8l", 0, 0.1908, 0.2289], ["Ca", "8m", 0.3009, 0, 0.3257], ["Ca", "8n", 0.2866, 0.1836, 0], ["Cu", "2a", 0, 0, 0], ["Cu", "4g", 0, 0.3748, 0], ["Cu", "4j", 0.5, 0, 0.1132], ["In", "2c", 0.5, 0.5, 0]], "relaxed_in": "r²SCAN", "starting_structure": "a calculated one from the Alexandria database"}, "values": {"plasma_frequency_eV": 2.0, "rms_fermi_velocity_1e5_m_per_s": 2.64, "resistivity_times_mean_free_path_1e-16_ohm_m2": 35.9, "lowest_plasma_frequency_eV": 1.81, "highest_plasma_frequency_eV": 2.18, "resistivity_times_mean_free_path_along_best_axis_1e-16_ohm_m2": 31.7, "resistivity_times_mean_free_path_along_worst_axis_1e-16_ohm_m2": 40.0}, "ground_state": {"method": "r²SCAN", "program": "dft", "energy_above_hull_meV_per_atom": 44, "magnetic_order": "none"}, "notes_on_the_results": {"notes": ["The plasma frequency is 2.18 eV along c, 1.99 along b and 1.81 along a, with a root mean square of 2.00. On their own k-mesh, these sums have 0.65 states per eV and atom at the Fermi level.", "The resistivity times λ is 31.7 × 10⁻¹⁶ Ω m² along c, 36.9 along b and 40.0 along a, with a harmonic mean of 35.9."]}, "run_times": {"this_property": ["r²SCAN single point with band energies, 16 runs (18 atoms, 96 k-points): from 38 s (bands at 74 k-points) to 3.0 min (bands at 747 k-points) on 16 vCPUs, summing to 24 min.", "BoltzTraP2, band interpolation and Boltzmann transport, 5 runs (18 atoms, 11 bands): from 2 s (38 irreducible k-points) to 11 s (1,245 irreducible k-points) on 4 vCPUs (AMD EPYC), summing to 23 s.", "BoltzTraP2, band interpolation and Boltzmann transport (18 atoms, 11 bands, 3,736 irreducible k-points): 54 s on 32 vCPUs (Intel Xeon).", "Together these used 7.0 vCPU-hours."]}}